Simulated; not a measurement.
{"formula": "RbSb2Po4", "space_group": "P-1", "property": "self-trapping of a carrier as a small polaron", "of": {"carrier": "hole"}, "method": {"name": "r²SCAN+rVV10 supercell at one k-point, searched from several distortions in PBEsol, with the carrier's self-interaction avoided by taking its energy from an orbital of the distorted, neutral cell and its forces from a run with a twentieth of it", "program": "VASP 6.6.1, with our DFT code for the permittivities", "known_error": "In 34 cases in oxides and halides, of which only three were free holes, it agreed with measurement on whether a carrier traps itself."}, "notes": ["Only a few of the crystal's bonds and sites were distorted, so a trap elsewhere isn't ruled out.", "The values leave out spin–orbit coupling.", "The remaining notes are on the crystal's structure and ground state.", "Nearly all the compounds of Po from which the hull is built are copies of like elements' compounds, so a missing competing phase is likelier than usual.", "The ground state's band edges weren't searched for again with spin–orbit coupling, so its gap with that may be too wide. The ground state's two gaps alone don't show whether spin–orbit coupling has inverted the bands.", "Without spin–orbit coupling, the gap in r²SCAN+rVV10 of a compound of Pb, Bi or Po can be far wider than the real one, as it is in PbTe and Bi₂Te₃."], "structure": {"cell": {"a": 7.032, "b": 7.656, "c": 10.478, "alpha": 79.26, "beta": 83.03, "gamma": 74.39}, "sites": [["Rb", "2i", 0.1681, 0.1928, 0.0564], ["Sb", "2i", 0.1523, 0.2013, 0.5275], ["Sb", "2i", 0.4591, 0.6063, 0.6516], ["Po", "2i", 0.0883, 0.4925, 0.7103], ["Po", "2i", 0.2341, 0.8636, 0.3738], ["Po", "2i", 0.3374, 0.9441, 0.7648], ["Po", "2i", 0.3815, 0.6213, 0.0971]], "relaxed_in": "r²SCAN+rVV10", "starting_structure": "a guess, made by putting other elements into another crystal's structure, with its cell estimated from like compounds, by learned potentials and a fit to DFT's volumes"}, "values": {"trapping_energy_eV": 0.0}, "ground_state": {"method": "r²SCAN+rVV10", "program": "our DFT code", "energy_above_hull_meV_per_atom": 18, "magnetic_order": "none"}, "notes_on_the_results": {"notes": ["The supercell has 56 atoms, and its images lie 13.3 Å apart. In that cell, at one mean-value k-point, away from Γ, VASP relaxed six starting distortions with PBEsol, in which none bound the hole, and then the likeliest of them with r²SCAN+rVV10. In r²SCAN+rVV10, at that k-point, the undistorted cell's highest filled orbital is 71% on Po and 26% on Sb, counting only what lies within spheres about the atoms.", "No self-trapped hole was found. From the likeliest starting structure it spread too far to count as localised in both functionals, even when the forces that it exerts on the atoms were artificially increased. So the trapping energy is given as 0. A large polaron, wider than the cell, isn't ruled out.", "A starting distortion around a single atom was calculated for Po, and for no other element. A lower state may have been missed, since the starting structures covered three of the four sites of Po and none of the two sites of Sb."]}, "run_times": {"this_property": ["Our DFT code, r²SCAN single point (14 atoms, 18 k-points): 34 s on 4 vCPUs (Intel Xeon).", "Our DFT code, r²SCAN single point (14 atoms, 90 k-points): 42 s on 16 vCPUs (Intel Xeon).", "Our DFT code, r²SCAN single point with band energies, 4 runs (14 atoms, 48 k-points): from 24 s (bands at 75 k-points) to 89 s (bands at 146 k-points) on 16 vCPUs, summing to 2.9 min.", "Our DFT code, r²SCAN DFPT Γ-point phonons, permittivity and Born charges with their ground state (14 atoms, 90 k-points): 1.8 h on 32 vCPUs (Intel Xeon).", "Our DFT code, r²SCAN DFPT Γ-point phonons with their ground state (14 atoms, 315 k-points): 9.4 h on 16 vCPUs (Intel Xeon)."]}}